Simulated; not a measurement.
{"molecule": "SiCpH", "what": "The cross section and rate for the ionisation of (cyclopentadienyl)hydridosilicon by electrons, with its polarisability, in the gas", "formula": "C5H6Si", "ligands": {"Cp": "cyclopentadienyl"}, "about": "Each species is calculated as one molecule in vacuum, in its lowest form found. Molecules are chosen to fill series, and some have never been made.", "series": ["The ions of MCpH, in the gas", "The ions of SiHX, in the gas", "The ions of SiCpX, in the gas", "The ions of SiCpHₙ, in the gas"], "method": {"structure": "The lowest form found of the neutral, a singlet, from starts that the learned potential OrbMol-v2 proposed. It was relaxed in ωB97X-D3(BJ), in PySCF.", "cross_section": "The binary-encounter-Bethe (BEB) model of Kim and Rudd (Phys. Rev. A 50, 3954), a formula with no fitted constant, on the binding and kinetic energies of Hartree–Fock orbitals from PySCF 2.15.1. Those are in def2-TZVP. The level with the largest share (96%) of the orbital that ωB97X-D3(BJ)'s ion lacks is moved to ωB97M-V's vertical ionisation energy, as is any that lies above that, and the others keep Hartree–Fock's energies, which are often too deep. The rates depend strongly on those levels, so they're rougher than the peak. It's the total over all the ions that a collision gives, but leaves out excitation followed by autoionisation. Orbitals of like energies are listed together. Atoms beyond Ne have that basis uncontracted, and SBKJC core potentials, after Huo and Kim (Chem. Phys. Lett. 319, 576). Ionisation from those cores is left out.", "on_G₀W₀'s_levels": "The same sum, on ωB97X-D3(BJ)'s orbitals in that basis, with their binding energies from PySCF's G₀W₀ (density-fitted, by analytic continuation), and with no level moved. Each estimates a band of the photoelectron spectrum, without spin–orbit coupling, though beyond about 20 eV a real band often breaks up into satellites. Levels that DFT puts deeper than 40 eV only keep DFT's energies, and are marked so. A level's make-up is Löwdin's, in the free atoms' orbitals.", "dipole_and_polarisability": "ωB97M-V without its VV10 term, in PySCF, with all electrons in x2c-TZVPPall and diffuse functions. The polarisability is the electronic part alone, from the dipole in small static fields."}, "checks_against_measurements": ["On 13 measured peak cross sections of main-group molecules (etchants, CO2 and halides of Si, Ga, Ge and Sn), BEB on Hartree–Fock's levels is off by a mean of 1.54 Å² (20.6%), and it misses the limits that were set beforehand (20% in values, 50% in their differences, and 85% of those with the right sign). Its mean signed error is -9.8%, and its largest is 3.71 Å². Its differences between related molecules are 38% off, and 10 of the 11 that are clearly not zero have the right sign. On those 13, BEB on G₀W₀'s levels is off by 22.7%, and misses the limits too. On 7 more (alcohols, oxides of nitrogen and C2H2), which are too few to judge, the two are off by 12.5% and 20.6%, or 16.1% and 19.5% with a rough value for SiMe4.", "The rates, and the cross sections away from the peak, aren't checked.", "On 240 measured photoelectron bands up to 20 eV, of 50 small closed-shell molecules with no metal (matched in order), G₀W₀ is off by a mean of 0.24 eV (1.6%) and at most 1.0 eV, which passes the limit of 3% that was set beforehand. On 58 measured first bands of closed shells, many with heavy atoms, G₀W₀ is off by a mean of 0.15 eV (1.3%) and at most 0.5 eV, which passes the limit of 3% that was set beforehand. Radicals' aren't checked.", "On 16 measured polarisabilities (of hydrides, halides, three metallocenes and OsO4), ωB97M-V is off by a mean of 0.31 Å³ (3.6%), which passes the limit of 6% that was set beforehand, as do its trends. It had no case like this one, so this counts as unchecked."], "vertical_ionisation_energy_eV": {"ωB97M-V": 8.39, "PBE0-D3(BJ)": 8.19, "r²SCAN-D4": 8.09, "B2GP-PLYP-D3(BJ)": 8.28, "CCSD(T)": 8.4}, "Hartree–Fock_orbitals_[binding_eV,kinetic_eV,electrons]": [[8.5, 14.2, 2, "moved to the ionisation energy"], [9.3, 26.6, 4], [13.6, 21.0, 2], [14.6, 35.9, 2], [14.9, 37.4, 2], [15.4, 33.5, 4], [17.9, 16.6, 2], [19.7, 26.0, 2], [20.6, 35.6, 4], [26.7, 40.9, 4], [32.4, 37.3, 2], [306.0, 435.9, 10]], "BEB_cross_section_Å²": {"10 eV": 0.747, "12 eV": 2.05, "15 eV": 3.8, "20 eV": 6.92, "30 eV": 11.3, "50 eV": 14.6, "70 eV": 15.0, "100 eV": 14.2, "200 eV": 10.9, "500 eV": 6.25, "1000 eV": 3.76}, "its_peak": {"eV": 66, "Å²": 15.0}, "BEB_rate_coefficient_for_Maxwellian_electrons_m³_per_s": {"kT = 2 eV": {"value": 9.4e-16, "with_the_methods'_highest_and_lowest_ionisation_energies": [9.4e-16, 1.1e-15]}, "kT = 3 eV": {"value": 5.7e-15, "with_the_methods'_highest_and_lowest_ionisation_energies": [5.7e-15, 6.2e-15]}, "kT = 5 eV": {"value": 2.9e-14, "with_the_methods'_highest_and_lowest_ionisation_energies": [2.9e-14, 3e-14]}, "kT = 10 eV": {"value": 1.2e-13, "with_the_methods'_highest_and_lowest_ionisation_energies": [1.2e-13, 1.3e-13]}}, "on_G₀W₀'s_levels": {"G₀W₀_levels_[binding_eV,kinetic_eV,electrons,make-up]": [[8.5, 15.1, 2, "46% Si 3p, 30% Si 3s"], [9.2, 29.0, 2, "83% C 2p"], [9.5, 27.2, 2, "83% C 2p"], [12.7, 23.7, 2, "50% C 2p, 26% H 1s"], [13.5, 37.0, 4, "78% C 2p"], [14.0, 35.9, 2, "71% C 2p, 26% H 1s"], [14.1, 31.5, 2, "60% C 2p, 28% H 1s"], [16.1, 17.7, 2, "50% C 2p, 30% Si 3s"], [17.8, 26.2, 2, "58% C 2p, 29% H 1s"], [18.4, 36.2, 4, "48% C 2p, 24% C 2s"], [22.9, 41.4, 4, "54% C 2s, 30% C 2p"], [27.3, 37.7, 2, "63% C 2s, 24% C 2p"], [280.0, 435.4, 10, "99% C 1s", "DFT's"]], "BEB_cross_section_Å²": {"10 eV": 0.657, "12 eV": 1.91, "15 eV": 3.95, "20 eV": 7.57, "30 eV": 12.5, "50 eV": 16.0, "70 eV": 16.4, "100 eV": 15.5, "200 eV": 11.9, "500 eV": 6.77, "1000 eV": 4.06}, "its_peak": {"eV": 65, "Å²": 16.4}, "BEB_rate_coefficient_for_Maxwellian_electrons_m³_per_s": {"kT = 2 eV": 9e-16, "kT = 3 eV": 5.7e-15, "kT = 5 eV": 3e-14, "kT = 10 eV": 1.3e-13}, "agreement": "Its first level, at 8.55 eV, is 2% above ωB97M-V's vertical ionisation energy. Its peak is 9% above that on Hartree–Fock's levels, and its rate at kT = 3 eV is 1% above theirs."}, "in_ωB97M-V": {"dipole_moment_D": 1.03, "mean_polarisability_Å³": 13.2}, "atoms_in_ωB97X-D3(BJ)_Å": "Si 0.000 0.000 0.000; C -0.584 2.696 -1.075; C 0.400 2.629 -0.084; C 1.312 1.588 -0.406; C 0.850 0.996 -1.642; C -0.325 1.698 -2.020; H -1.458 3.331 -1.053; H 0.444 3.231 0.813; H 2.266 1.396 0.064; H 1.403 0.289 -2.244; H -0.938 1.457 -2.877; H 1.150 -1.026 0.061", "run_times": ["ωB97X-D3(BJ) relaxations of a neutral species, with its vibrations, and its single points in four functionals and with spin–orbit coupling, and its ions at that structure, its Hartree–Fock orbitals and its dipole in small fields, in PySCF (12 atoms): 1,262 s on 4 vCPUs (AMD EPYC).", "ωB97X-D3(BJ) single points of a neutral and its cation, with the neutral's Hartree–Fock orbitals and G0W0 levels, in PySCF (12 atoms): 75 s on 4 vCPUs (Intel Xeon)."]}